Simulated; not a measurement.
{"formula": "Ta3Br7", "space_group": "Cmce", "property": "refractive index and optical absorption", "method": {"name": "r²SCAN+rVV10 by independent particles, moved to HSE06's gap, without excitons, local fields, phonons or spin–orbit coupling", "program": "dft", "known_error": "In our tests on 54 crystals with direct gaps over 1.2 eV, it missed the refractive index measured below the gap by 3% on average, while Abbe numbers were about a quarter too high, and absorption near the edge was often only half the measured."}, "notes": ["Local fields would lower the index and the absorption most for light polarised perpendicular to its layers. In our tests on four layered semiconductors, that index less the one within the layers was 0.2 to 0.6 too high, so a large birefringence may be half the real one, and a small one many times too small or of the wrong sign.", "The onsets share the error of HSE06's gap. We have no test on such crystals, and in our tests on other compounds of early transition metals HSE06 was usually wider than the measured gap, mostly an edge of absorption, by 0.4 to 1.0 eV.", "Coordinates of k are in the reciprocal axes of the conventional cell.", "The remaining notes are on the crystal's structure and ground state.", "The gap of a halide in r²SCAN+rVV10 is typically 25 to 35% too narrow, by our tests."], "caution": "Some of these results are doubtful; see the notes after them.", "structure": {"cell": {"a": 14.099, "b": 13.248, "c": 11.591}, "sites": [["Ta", "8f", 0, 0.1251, 0.0885], ["Ta", "16g", 0.1046, 0.0581, 0.8923], ["Br", "8d", 0.2558, 0, 0], ["Br", "8e", 0.25, 0.3572, 0.25], ["Br", "8f", 0, 0.1419, 0.7308], ["Br", "16g", 0.1247, 0.0948, 0.2472], ["Br", "16g", 0.1253, 0.2362, 0.9868]], "relaxed_in": "r²SCAN+rVV10", "starting_structure": "a measured one from the Crystallography Open Database"}, "values": {"refractive_index_at_long_wavelengths": 2.65, "electronic_permittivity": 7.03, "refractive_index_at_589_nm": 3.42, "refractive_index_at_589_nm_by_polarisation": {"along a": 4.86, "along b": 2.96, "along c": 1.84}, "birefringence_at_long_wavelengths": 0.088, "birefringence_at_589_nm": 3.018, "abbe_number": null, "onset_of_direct_absorption_at_1_per_μm_eV": 1.74, "onset_above_band_gap_eV": 0.02, "onset_of_direct_absorption_at_10_per_μm_eV": 1.79, "direct_absorption_at_589_nm_per_μm": 30, "efficiency_of_an_ideal_solar_cell_0.5_μm_thick_by_direct_absorption_percent": 26.0}, "ground_state": {"method": "r²SCAN+rVV10", "program": "dft", "energy_above_hull_meV_per_atom": 0, "magnetic_order": "none"}, "notes_on_the_results": {"notes": ["Every transition is moved up by 0.38 eV, which makes the least direct gap 1.73 eV, as in HSE06. That is also its band gap, to within 0.02 eV.", "The transition across r²SCAN+rVV10's least direct gap, at a point near k = (0.55, 0, 0), is weak: its Kane energy 2|p|²/m is 0.06 eV, as a mean over polarisations (0.00 along a, 0.00 along b and 0.18 along c). The first transition at that point whose mean Kane energy is 1 eV or more lies 1.58 eV higher. But absorption is strong just above that gap, so the transition across the least direct gap doesn't describe the edge.", "The polarisations' onsets lie close together: their spread, from where one reaches 1 per μm to where all do, is 0.03 eV.", "Up to 9 eV, the mean ε₂, smoothed by 0.1 eV, has peaks of 6.7 at 2.1 eV, 5.1 at 3.4 eV, 11 at 5.5 eV and 5.5 at 8.3 eV.", "Light of 589 nm lies above the direct gap, so the index there is the real part of a complex one, which we haven't tested and which can change fast with the wavelength. The mean index doesn't rise from 656 nm to 486, where it is 3.00 and 2.09, so it has no Abbe number.", "Sunlight (AM1.5G) offers 22.0 mA/cm² above the band gap of 1.72 eV, of which a film 500 nm thick on a mirror, with no reflection at its front, absorbs 19.9. With only the radiative loss of a perfect absorber with that gap, a film's efficiency would be 26.0%.", "Spin–orbit coupling, which is left out, narrows the least direct gap by 0.06 eV, and may move the onsets by as much."]}, "run_times": {"this_property": ["HSE06 single point with band energies (40 atoms, 4 k-points, bands at 6 k-points): 28 s on 32 vCPUs (AMD EPYC).", "r²SCAN+rVV10 single point with independent-particle optics (40 atoms, 16 k-points, 8-point k-mesh for the optics, 429 bands, k·p interpolation between the k-points): 74 s on 16 vCPUs (AMD EPYC).", "r²SCAN+rVV10 single point with independent-particle optics (40 atoms, 16 k-points, 1 k-point for the optics, 121 empty bands): 48 s on 16 vCPUs (AMD EPYC).", "Together these used 47 vCPU-minutes."]}}